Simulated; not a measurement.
{"formula": "BiOsSe", "space_group": "P2_1/c", "property": "electric field gradients and quadrupole couplings", "method": {"name": "r²SCAN", "program": "dft", "known_error": "These runs use's own PAW data, which differ from the ground state's."}, "notes": ["Spin–orbit coupling is left out, which can move the gradients at and beside Bi and Os. In our tests it moved some heavy elements' by next to nothing, and Bi's in Bi₂Se₃ by over half.", "We haven't compared a gradient at Os with measurement, so the known error doesn't cover it."], "caution": "The crystal's structure or ground state is in some doubt; see the notes after the results.", "structure": {"cell": {"a": 6.573, "b": 6.451, "c": 6.587, "beta": 113.2}, "sites": [["Bi", "4e", 0.1444, 0.1379, 0.3771], ["Os", "4e", 0.2966, 0.513, 0.3029], ["Se", "4e", 0.353, 0.635, 0.6782]], "relaxed_in": "r²SCAN", "starting_structure": "a calculated one from the Materials Project"}, "values": {"sites": {"Bi": {"Vzz_1e21_V_per_m2": 88.1, "asymmetry": 0.15, "Vzz_axis": "towards a neighbouring Se", "isotope": "209Bi", "quadrupole_coupling_size_MHz": 899, "highest_NQR_line_MHz": 150}, "Os": {"Vzz_1e21_V_per_m2": -9.64, "asymmetry": 0.31, "isotope": "189Os", "quadrupole_coupling_size_MHz": 200, "highest_NQR_line_MHz": 102}, "Se": {"Vzz_1e21_V_per_m2": 5.3, "asymmetry": 0.49}}}, "ground_state": {"method": "r²SCAN", "program": "dft", "energy_above_hull_meV_per_atom": 205, "magnetic_order": "none"}, "notes_on_the_results": {"notes": ["The gradients are for atoms at rest. Vzz is the tensor's principal value of largest size. A coupling is the size of eQVzz/h, for the isotope's tabulated quadrupole moment Q (Stone, IAEA, INDC(NDS)-0833, 2021, and for Bi arXiv:2503.19488).", "Among the atoms of Bi, Vzz lies along 2 different directions.", "By Löwdin's projections in the DFT code, Bi's p orbital along the axis of Vzz holds 0.81 electrons, and the two across it 1.14 each on average. These counts move charge from anions to cations, so they compare only between sites with like neighbours, and to about 0.03 electron. In our tests such counts followed large changes of a gradient, but not always those of about 10%.", "The remaining notes are on the crystal's structure and ground state.", "Spin–orbit coupling narrows the gap in r²SCAN little, if at all. In our tests on such compounds of Pb, Bi or Po, that gap was typically 20 to 30% narrower than HSE06's, which may itself be too wide."]}, "run_times": {"this_property": ["r²SCAN single point with electric field gradients (12 atoms, 150 k-points): 82 s on 4 vCPUs (Intel Xeon).", "r²SCAN single point (12 atoms, 150 k-points): 39 s on 4 vCPUs (AMD EPYC).", "Together these used 8.1 vCPU-minutes."]}}